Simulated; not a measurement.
{"formula": "BiTeCl", "space_group": "P6_3mc", "property": "second-order optical susceptibility", "method": {"name": "r²SCAN perturbation theory to third order, for the electrons at low frequency with the ions held, on the structure from r²SCAN+rVV10", "program": "The DFT code, with our own scripts for the figures over directions", "known_error": "In our tests on 17 crystals with gaps over 1.5 eV in r²SCAN, a main entry was typically 15% from the one measured with infrared light and at worst 3 times it, in NaNO₂, and small entries were far rougher."}, "notes": ["The response has local fields but no excitons, and keeps r²SCAN's own gap, which is about 1.6 eV on its k-mesh, though a mesh can miss the band edges.", "d is half of χ⁽²⁾, in Voigt's notation with x along a and z along c. Symmetry, and Kleinman's at low frequency, gives the entries that aren't listed, and all change sign in the inverted crystal.", "A powder's d is Kurtz and Perry's root mean square over orientations, which ignores phase matching. The largest d is a size, without its sign.", "If spin–orbit coupling, which this response leaves out, makes the real gap narrower than r²SCAN's is without it, the electrons' response is probably larger.", "Where a cation has a lone pair, as Pb, Bi and Sn can, r²SCAN can greatly overstate the polar distortion, as it did in PbTiO₃ and Sn₂P₂S₆.", "The tests that give the known error had no compound of Bi.", "The remaining notes are on the crystal's structure and ground state.", "Without spin–orbit coupling, the gap in r²SCAN+rVV10 of a compound of Pb, Bi or Po can be far wider than the real one, as it is in PbTe and Bi₂Te₃.", "With spin–orbit coupling a gap in r²SCAN+rVV10 is usually too narrow, so it needn't be nearer the real one than the gap without."], "structure": {"cell": {"a": 4.257, "c": 12.628}, "sites": [["Bi", "2b", "1/3", "2/3", 0], ["Te", "2b", "1/3", "2/3", 0.3619], ["Cl", "2a", 0, 0, 0.1324]], "relaxed_in": "r²SCAN+rVV10", "starting_structure": "a calculated one from the Materials Project"}, "values": {"powder_d_pm_per_V": 10.4, "largest_d_with_pump_and_harmonic_polarised_alike_pm_per_V": 23.7, "light_polarised_for_that_d": "along c", "d_pm_per_V": {"d33": 23.7, "d31": 1.05}, "refractive_indices_for_light_polarised": {"across c": 3.128, "along c": 2.317}, "miller_ratio_pm_per_V": 0.027}, "ground_state": {"method": "r²SCAN+rVV10", "program": "dft", "energy_above_hull_meV_per_atom": 0, "magnetic_order": "none"}, "notes_on_the_results": {"notes": ["Miller's ratio is the powder's d over the cube of the mean linear susceptibility. The run bounds its own numerical error at 0.06 pm/V in an entry of d."]}, "run_times": {"this_property": ["r²SCAN DFPT Raman tensors and χ⁽²⁾ with their ground state (6 atoms, 72 k-points, 484-point k-mesh for the density and further k-points of its own for the field's response): 3.6 min on 16 vCPUs (AMD EPYC)."]}}